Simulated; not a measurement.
{"step": "Ru(PhEt)(chd)* → Ru(chd)* + PhEt*", "covered_by": "H*, 20 in the cell, or 11.8 a nm²", "abbreviations": {"PhEt": "ethylbenzene, C8H10", "chd": "1,3-cyclohexadiene, C6H8"}, "face": "Ru(10-15)", "about": "Part of a network of reactions for the thermal atomic layer deposition of Ru on itself. The slab was cut from the crystal at rev-vdW-DF2's lattice (a = 2.711, c = 4.276 Å), and is 7.2 Å thick, with its lowest 50% of atoms held. It has narrow (0001) terraces, between steps of both close-packed sorts. In rev-vdW-DF2's tests of this slab with Cl, CO and an adatom, a finer k-mesh than the energies' moved an energy of adsorption by up to 0.01 eV (0.6%), a wider cell (where the site was the same) by 0.01 eV (0.6%), and more held layers by 0.13 eV (7.0%), where the percentages are of those energies' mean size.", "method": "Plane-wave PAW DFT in our DFT code. rev-vdW-DF2 made the structures and vibrations, from starts that learned potentials proposed, and r²SCAN+rVV10, optB88-vdW and RPBE are single points on those structures. optB88-vdW is close kin to rev-vdW-DF2, so their agreement shows little. RPBE has no dispersion, so it binds large fragments too weakly, to the slab and to each other. A star marks what is adsorbed. Energies are electronic, with no zero-point energy unless they say so. PET-MAD ran with D3 dispersion. The slab is Ru100, with its lowest 50 atoms held, in a cell of 1.69 nm² by 25 Å, with a dipole correction. Its k-mesh is 2×2 shifted for structures and 2×2 shifted for energies, which are extrapolated from a Gaussian smearing of 0.2 eV. Each energy had a search for lower electronic states. rev-vdW-DF2's also tested for a magnet, and the other methods have spin only where it found one. In a bond or a structure the slab's atoms are marked (s) and the layer's (l), and z is from the slab's highest atom under the layer alone. Atoms count as bonded within 1.22 times the sum of their covalent radii plus 0.1 Å, and hollows of different stacking aren't told apart. Wavenumbers are with the slab held still, so by the reduced mass the stretch of a bond to one of its atoms is too low, by up to about half where that atom is much the lighter. The layer is held still too, so the stretch of a heavy atom's bond to one of its light atoms can be several times too low. The layer's copies are spectators, and whatever the equation names is added to them. Every structure has that same count, which stay whole on the slab but are arranged anew, and its energy is taken against the layer alone, as its own search arranged it, which needn't be the lowest way. What is added can squeeze the spectators into the rest of a small cell, which can cost more than on a wide face at this coverage. Only a metal atom that is added, bare or in a complex, may bond to spectators, and not if one of its ligands is their like. Any other bond to one counts as another species, and so as another step. Whether such a layer would form, or last at a process's temperature, isn't tested here. Each reactant and product is at its lowest found, in a cell of its own with the whole layer. But Ru(PhEt)(chd)* was sought by landing the free molecule, so a lower form may lie behind a barrier. A path may pass through such a form, and the values still count from the given one.", "the_layer_alone_in_rev-vdW-DF2": {"copies_by_their_bonds": {"H to 3 Ru": 10, "H to 2 Ru": 10}}, "search": "The learned potential PET-MAD began 32 scans, tried tops in 96 further arrangements of the spectators, and refined the lowest. DFT tried 1 of its lowest paths, and a lower one may exist. Moves between sites, of the spectators too, are taken to be faster than the step.", "known_errors": ["Against 15 barriers of small molecules on Ru, Rh, Ir and NiAl, derived from measurements (three are those of functionals that match molecular beams, one of them RPBE), the mean absolute error was 0.41 eV (46% of the mean size) in rev-vdW-DF2, 0.50 (55%) in r²SCAN+rVV10, 0.35 (39%) in optB88-vdW and 0.16 (18%) in RPBE. On average rev-vdW-DF2 put the 7 from the gas 0.56 eV (77%) too low, the 5 splittings on the surface 0.29 eV (31%) too low and the 3 recombinations 0.28 eV (22%) too high. In rev-vdW-DF2, 29 differences between them of over 0.2 eV (0.87 on average) were 58% off, and 86% had the right sign. So rev-vdW-DF2 missed our pass mark (0.2 eV and 25%, with differences under 50% off and 85% right in sign). RPBE met it. Trends between faces are barely tested. No measured case had a halogen, a precursor or a large ligand, or was on Mo or a silicide.", "In all 26 whole reactions that were checked against tabulated enthalpies (of metal halides, carbonyls and RuO₄), all four methods put the way from the gaseous precursor to the film too far uphill, by a mean 1.6 to 1.9 eV a molecule (47% to 57% of the mean size). Their spread doesn't show this error, and how it's shared among the steps is unknown.", "That check is of clean faces. Among spectators only two values were checked, water's binding among O on Ru and CO's barrier to burning among O on Rh (with 0.44 of a layer, against the measured 0.5), and the mean absolute error was 0.18 eV (20% of the mean size) in rev-vdW-DF2, 0.33 (37%) in r²SCAN+rVV10, 0.18 (21%) in optB88-vdW and 0.27 (30%) in RPBE. These are too few for a pass.", "A lower arrangement may exist. A fragment that is no step's reactant has seldom had such a start.", "Of 161 random states and tops on covered faces, a search twice as long from another seed found one lower by over 0.1 eV for 29 (18%), by 1.12 eV at most, and only a higher one for 25. It found one for 1 of the 2 that had none.", "In 14 random cases with no spin in the narrower cells, VASP's r²SCAN+rVV10 gave the saddles' heights over their two ends within 0.008 eV of this program's on average (1.0% of their mean size), and 0.04 eV at worst."], "outcome": "The top is a saddle that was converged on DFT's forces, with a negative curvature along its mode. DFT relaxations from its two sides gave the structures before and after it. Those could stop at 0.05 eV/Å, so either may be a shelf and no true minimum.", "top_above_the_reactants_eV": {"covered": {"rev-vdW-DF2": 0.47, "r²SCAN+rVV10": 0.56, "optB88-vdW": 0.39, "RPBE": 0.35, "range": "0.21 eV, 47% of their mean size (0.17 eV without RPBE)"}, "clean": {"rev-vdW-DF2": 0.14, "r²SCAN+rVV10": 0.16, "optB88-vdW": 0.07, "RPBE": 0.07}}, "top_above_the_free_molecule_eV": {"covered": {"rev-vdW-DF2": -3.36, "r²SCAN+rVV10": -3.92, "optB88-vdW": -3.12, "RPBE": 0.02, "range": "3.94 eV, 151% of their mean size (0.80 eV without RPBE)", "signs": "too near zero to tell"}, "clean": {"rev-vdW-DF2": -5.4, "r²SCAN+rVV10": -6.05, "optB88-vdW": -5.3, "RPBE": -2.34}}, "rise_of_the_top_from_the_clean_face_eV": {"rev-vdW-DF2": 2.04, "r²SCAN+rVV10": 2.13, "optB88-vdW": 2.18, "RPBE": 2.37, "range": "0.33 eV, 15% of their mean size (0.14 eV without RPBE)", "signs": "agree"}, "rates": {"about": "By transition-state theory, at kT/h over the highest in free energy of the top and the two sides, with no tunnelling, diffusion or count of equivalent paths. Where two fragments meet, a constant is per site, and is to be multiplied by both coverages. The adsorbate's atoms vibrate harmonically on a rigid slab, with imaginary modes and those under 50 cm⁻¹ raised to that, which understates the entropy of what is loosely bound. They leave out the layer's own vibrations and the entropy of its arrangements. The products apart have no energy here, so no rise to them is counted.", "°C": [200, 300, 400], "forward": {"rev-vdW-DF2_zero_point_change_to_the_top_eV": 0.0, "rev-vdW-DF2_prefactor_over_the_top_at_300_°C_per_s": "1.0e+13", "log10_rate_constant_per_s": {"rev-vdW-DF2": [7.9, 8.9, 9.5], "r²SCAN+rVV10": [7.0, 8.1, 8.8], "optB88-vdW": [8.8, 9.6, 10.1], "RPBE": [9.2, 9.9, 10.4], "range": [2.2, 1.8, 1.6], "range_without_RPBE": [1.8, 1.5, 1.3]}}, "from_the_gas": {"about": "Of an ideal gas that is trapped at every collision, and then either leaves or takes this step, on 15 sites a nm². It assumes a free way to where the path begins, which may be a ready hole in the layer, so the real chance may be orders of magnitude lower.", "collisions_per_site_and_s_at_10_Pa": [4800.0, 4300.0, 4000.0], "log10_chance_per_collision_if_the_way_in_is_free": {"rev-vdW-DF2": [0.0, 0.0, 0.0], "r²SCAN+rVV10": [0.0, 0.0, 0.0], "optB88-vdW": [0.0, 0.0, 0.0], "RPBE": [-6.5, -6.4, -6.4], "range": [6.5, 6.4, 6.4], "range_without_RPBE": [0.0, 0.0, 0.0]}}}, "in_rev-vdW-DF2": {"apart": {"Ru(PhEt)(chd)*": "Ru to 5 Ru; C to 1 Ru (×8); C to 2 Ru"}, "along_the_path": {"before": {"eV_against_the_top_on_the_structures_mesh": -0.18, "parting_Ru1–C16_Å": 2.53, "bonded": "Ru to 5 Ru; C to 1 Ru (×8); C to 2 Ru"}, "top": {"eV_against_the_top_on_the_structures_mesh": 0.0, "parting_Ru1–C16_Å": 3.17, "bonded": "Ru to 5 Ru; C to 1 Ru (×6); C to 2 Ru"}, "after": {"eV_against_the_top_on_the_structures_mesh": -0.01, "parting_Ru1–C16_Å": 3.41, "bonded": "Ru to 5 Ru; C to 1 Ru (×6); C to 2 Ru"}}, "at_the_top": {"bonds_to_the_slab_Å": {"Ru1–Ru(s)": [2.55, 2.55, 2.56, 2.59, 2.65], "C9–Ru(s)": [2.21], "C10–Ru(s)": [2.32], "C12–Ru(s)": [2.24], "C14–Ru(s)": [2.15], "C18–Ru(s)": [2.23], "C20–Ru(s)": [2.15], "C32–Ru(s)": [2.32, 2.48]}, "own_bonds_Å": {"C2–C6": 1.53, "C6–C9": 1.51, "C9–C10": 1.43, "C10–C12": 1.45, "C12–C14": 1.43, "C14–C16": 1.44, "C9–C18": 1.43, "C16–C18": 1.44, "Ru1–C22": 2.42, "C20–C22": 1.45, "Ru1–C24": 2.14, "C22–C24": 1.44, "C24–C26": 1.52, "C26–C29": 1.54, "C20–C32": 1.44, "C29–C32": 1.53}, "bader_charge_e": -0.41, "bader_charges_e": {"Ru1": 0.16, "C2": 0.02, "C6": 0.05, "C9": -0.07, "C10": -0.09, "C12": -0.09, "C14": -0.1, "C16": -0.12, "C18": -0.11, "C20": -0.12, "C22": -0.12, "C24": -0.15, "C26": 0.05, "C29": 0.04, "C32": -0.18}, "work_function_eV": {"the_layer_alone": 5.53, "with_it": 4.14}, "wavenumbers_cm-1": "14i 67 72 85 93 104 118 126 151 164 166 191 212 216 246 250 272 292 302 350 383 397 425 498 501 515 523 536 554 614 694 708 741 754 756 777 787 812 833 852 871 873 889 890 919 924 967 970 975 985 1003 1035 1048 1053 1081 1094 1107 1115 1160 1162 1191 1235 1259 1265 1273 1304 1310 1323 1330 1358 1366 1375 1383 1388 1409 1418 1432 1434 1435 1447 1460 2853 2880 2884 2901 2912 2915 2919 2952 2969 2982 2984 3009 3017 3045 3061 3069 3082 3088", "to_the_nearest_spectators_Å": ["H8–H(l) 2.18", "H30–H(l) 2.23", "H33–H(l) 2.36"], "structure_Å": "Ru1 0.00 0.00 0.57; C2 -3.92 -6.21 2.84; H3 -3.54 -7.13 3.32; H4 -4.88 -5.95 3.31; H5 -4.11 -6.45 1.78; C6 -2.89 -5.09 2.98; H7 -2.75 -4.85 4.05; H8 -1.90 -5.44 2.63; C9 -3.22 -3.80 2.28; C10 -4.55 -3.35 2.02; H11 -5.37 -4.07 2.08; C12 -4.90 -1.94 2.09; H13 -5.90 -1.68 2.46; C14 -3.85 -0.97 2.12; H15 -3.99 0.02 2.57; C16 -2.52 -1.44 1.84; H17 -1.69 -0.73 1.94; C18 -2.20 -2.84 1.99; H19 -1.15 -3.12 2.10; C20 1.57 2.40 1.97; H21 2.53 2.91 2.08; C22 1.50 0.98 2.21; H23 2.45 0.44 2.32; C24 0.28 0.37 2.66; H25 0.40 -0.60 3.17; C26 -0.73 1.34 3.27; H27 -0.33 1.66 4.25; H28 -1.69 0.84 3.47; C29 -0.96 2.57 2.37; H30 -1.63 2.29 1.54; H31 -1.49 3.35 2.94; C32 0.34 3.15 1.84; H33 0.48 4.23 2.03; Ru(s) -0.79 1.16 -1.56; Ru(s) 0.55 -1.29 -1.56; Ru(s) -2.04 -1.11 -0.71; Ru(s) 1.14 2.21 -0.13; Ru(s) 2.45 -0.19 -0.15; Ru(s) -3.25 -3.41 0.11; Ru(s) -4.61 -0.96 0.10; Ru(s) -0.04 4.59 -0.14; H(l) -1.33 -6.94 1.15; H(l) -2.95 3.05 -0.08; H(l) -1.12 5.60 0.97"}}, "notes": ["On the clean face, the Ru–C distance is already 2.58 Å in the minimum before the saddle, which is past what counts as a bond. "], "doubts": ["The barrier to getting through the layer from the gas has no estimate here, and may be what limits this step.", "Some of these results are doubtful; see the notes after them."], "notes_on_the_results": {"doubts": ["Ru(PhEt)(chd)* has a ring that lies on the surface, and holds its Ru by only one carbon, so it's well on the way to splitting.", "Ru(PhEt)(chd)* on the clean face is 0.23 eV higher in rev-vdW-DF2 in the lowest pose found with no bond past the usual limit.", "Ru(PhEt)(chd)* on the clean face has a ring that lies on the slab, and holds its Ru by only one carbon, so it's well on the way to splitting.", "In rev-vdW-DF2 1 of 3 starts of Ru(PhEt)(chd)* on the clean face didn't stay as they were. The lowest of those became Ru(PhEt)* + chd*, 0.43 eV above the given state, which may be short-lived."]}, "run_times": ["a search for a fragment's layers with the learned potential PET-MAD (140 atoms): 1,670 s on 16 vCPUs (AMD EPYC).", "anneals by molecular dynamics, and relaxations with a learned potential, and not DFT (120 atoms): 63 s on one shared H100.", "relaxations with a learned potential, and not DFT (120 atoms): 1 s on one shared H100.", "rev-vdW-DF2 relaxation of a slab in our DFT code, 4 runs (120 atoms): 158 to 213 s each on 16 vCPUs (AMD EPYC).", "rev-vdW-DF2 single point on a slab in our DFT code, with a search for lower electronic states, 4 runs (120 to 153 atoms): 68 to 1,043 s each on 16 vCPUs (AMD EPYC, Intel Xeon).", "a search for a fragment's poses with the learned potential PET-MAD (133 atoms): 1,886 s on 16 vCPUs (AMD EPYC).", "a search for a step's saddles with the learned potential PET-MAD, 2 runs (133 to 153 atoms): 1,366 to 2,112 s each on 16 vCPUs (AMD EPYC, Intel Xeon).", "a search for a fragment's poses among spectators with the learned potential PET-MAD (153 atoms): 1,744 s on 16 vCPUs (AMD EPYC).", "rev-vdW-DF2 search for a saddle and its ends in our DFT code, with the learned potential PET-MAD choosing the steps (153 atoms): 1,162 s on 16 vCPUs (Intel Xeon).", "r²SCAN+rVV10 single point on a slab in our DFT code, with a search for lower electronic states, 2 runs (120 to 153 atoms): 371 to 395 s each on 16 vCPUs (AMD EPYC, Intel Xeon).", "optB88-vdW single point on a slab in our DFT code, with a search for lower electronic states, 2 runs (120 to 153 atoms): 85 to 299 s each on 16 vCPUs (AMD EPYC, Intel Xeon).", "RPBE single point on a slab in our DFT code, with a search for lower electronic states, 2 runs (120 to 153 atoms): 63 to 67 s each on 16 vCPUs (AMD EPYC).", "rev-vdW-DF2 force constants of an adsorbate by finite differences in our DFT code, 6 runs (153 atoms): 1,178 to 2,101 s each on 16 vCPUs (AMD EPYC, Intel Xeon)."]}